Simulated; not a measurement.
{"formula": "Nb6IrPt", "space_group": "Pm-3", "property": "optical response and colour of a metal", "method": {"name": "r²SCAN", "program": "dft", "known_error": "In our tests on 21 metals, its reflectance near 633 nm missed the measured one by 4 percentage points in the median, but by 19 to 28 in copper, TiN and AuAl₂, and in an earlier test by 38 in VN."}, "notes": ["The spectrum is that of independent particles, without local fields or spin–orbit coupling. The free electrons' damping isn't calculated, but taken as 0.1 eV. The transitions between bands are smeared by 0.1 eV, and their lifetimes, which would smooth peaks and dips, are left out.", "A reflectance is a flat surface's at normal incidence, and the colour is that of its mirror reflection in daylight. They and ε are means over polarisations. The film is free-standing and has that mean ε, and the sunlight is AM1.5G. The sphere is far smaller than the wavelength, and a value for a range is a mean over photon energy.", "The lowest plasmon is taken as the first energy at which ε₁ rises through zero with an ε₂ under 2, or under 5 if that zero is sharp. The strongest peak of energy loss can lie far higher. Over 8 eV ε₁ often grazes zero, so the plasmon can be many eV wide, and another zero could have counted. Its energy hasn't been tested against measurement."], "values": {"unscreened_plasma_energy_of_free_electrons_eV": 3.25, "lowest_plasmon_eV": 14.16, "interband_onset_eV": null, "reflectance_percent": {"450 nm": 67, "550 nm": 66, "633 nm": 67, "650 nm": 67}, "permittivity_at_633_nm": {"ε1": -6.7, "ε2": 38}, "interband_ε2": {"0.5 eV": 131, "0.75 eV": 81, "1 eV": 63, "1.25 eV": 50, "1.5 eV": 46, "2 eV": 36, "3 eV": 18, "5 eV": 12}, "plasmonic_quality_−ε1/ε2_at_633_nm": 0.18, "colour_CIELAB": {"L*": 85, "a*": -1, "b*": 0, "C*": 1}, "sunlight_absorbed_by_an_opaque_piece_percent": 33, "daylight_through_a_10_nm_film_percent": 11, "absorption_of_a_small_sphere_in_water_um2_per_um3": {"400 to 700 nm": 9.4, "700 to 1350 nm": 2.9}, "mean_interband_ε2_from_800_to_2500_nm": 69}, "structure": {"cell": {"a": 5.159}, "sites": [["Nb", "6f", 0.2484, 0, 0.5], ["Ir", "1a", 0, 0, 0], ["Pt", "1b", 0.5, 0.5, 0.5]], "relaxed_in": "r²SCAN", "starting_structure": "a calculated one from the Open Quantum Materials Database"}, "ground_state": {"method": "r²SCAN", "program": "dft", "energy_above_hull_meV_per_atom": 0, "magnetic_order": "none"}, "notes_on_the_results": {"notes": ["The DFT code found the electrons' ground state again for the spectrum, with its own PAW datasets, at the structure that an earlier build had relaxed. The spectrum's ε₁ includes, at each photon energy, the part from the empty bands above those that are summed, and from the atoms' cores where their datasets allow that.", "The mean ε₁ first rises through zero at 0.31 eV, but with an ε₂ of 187 that is too damped to count as a plasmon. The lowest zero that is sharp, or has little loss, is the plasmon at 14.16 eV.", "Up to 8 eV, the mean ε₂ of the transitions between bands has a local peak of 13 at 4.7 eV. It is already over 1 at 0.3 eV, the lowest energy that is looked at, so no onset is given. A clear window, in which it stays under 1 just above the plasmon, is looked for only where the plasmon lies under 5 eV.", "Between 0.5 and 5 eV, a small sphere of it in water absorbs with its most prominent peak at 4.28 eV, where its cross-section for each volume is 42 μm² per μm³ and ε is −1.7 + 11i. The sphere's plasmon needs ε₁ near −3.5 and a small ε₂."]}, "run_times": {"this_property": ["r²SCAN single point with independent-particle optics (8 atoms, 432 k-points, 83 empty bands, k·p interpolation between the k-points): 1.8 min on 16 vCPUs (Intel Xeon)."]}}